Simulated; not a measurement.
{"formula": "URhGa", "space_group": "P-62m", "property": "orbital make-up of the electronic states", "method": {"name": "r²SCAN, with Löwdin's projections of the states", "program": "our DFT code", "known_error": "In our tests on 61 crystals, our DFT code and VASP agreed within 0.05 eV on a centre and 1 point on a share nine times in ten, but another choice of orbitals often changes a share by 10 to 60% of itself, and typically moves a centre by 0.1 eV, or by 0.3 for an early metal's d and 0.7 for a metal's p."}, "notes": ["Our DFT code projects the states on free atoms' orbitals, made orthogonal by Löwdin's method, and our own script averages over energy, so counts and shares are approximate.", "A shell's centre is the mean energy of the middle 80% of its filled states, over all its element's atoms, and its marks are the means around their 10% and 90% points. Its count includes its share of the bonds, so a formally empty shell has one too.", "Energies are from the Fermi level, and states are counted down to −12 eV, or −17 for U 6d, Ga 4s and Ga 4p. A shell may have gaps between its marks, so its centre is a mean and needn't be a level. Weight in a distant band can pull a mark far out, and the centre too.", "In reality the 5f states of U are much changed by spin–orbit coupling and by correlation, which are left out, so their figures are only a rough guide.", "Densities of states are of both spins, and are converged to about 5%, except beside narrow peaks and in dips. Those at the Fermi level are averaged over about 0.1 eV, so beside a steep edge they take in its tail.", "The rest of the states lies in shells that aren't named, such as most elements' outer s, or in no orbital, as between the atoms. Most metals' empty p shells aren't projected on, so their neighbours' counts and shares take in part of that weight.", "The d shell of U is wide enough to take in part of the neighbours' states, so its weight in the filled states and at the Fermi level can be too high.", "The remaining notes are on the crystal's structure and ground state.", "A partly filled 5f shell has several states in r²SCAN, and a calculation can end in one that is up to 0.1 eV per atom above the lowest, with another gap and another ranking of the magnetic orders. In our tests, r²SCAN's volumes for metals with moments on uranium ran from 4% too small to 7% too large.", "DFT can miss strong correlation in the 5f bands of uranium, so the real states at the Fermi level may be quite different.", "r²SCAN can give a metal moments that are too large, or that the real one lacks, and can choose the wrong order."], "caution": "The crystal's structure or ground state is in some doubt; see the notes after the results.", "values": {"filled_shells": {"U 6d": {"electrons_per_atom": 2.7, "centre_eV": -2.79, "lower_mark_eV": -6.1, "upper_mark_eV": -0.5}, "U 5f": {"electrons_per_atom": 2.9, "centre_eV": -0.84, "lower_mark_eV": -2.9, "upper_mark_eV": -0.2}, "Rh 4d": {"electrons_per_atom": 8.1, "centre_eV": -3.05, "lower_mark_eV": -4.3, "upper_mark_eV": -1.7}, "Ga 4s": {"electrons_per_atom": 1.0, "centre_eV": -6.57, "lower_mark_eV": -8.6, "upper_mark_eV": -2.0}, "Ga 4p": {"electrons_per_atom": 1.9, "centre_eV": -2.73, "lower_mark_eV": -5.8, "upper_mark_eV": -0.4}}, "states_at_the_fermi_level_per_eV_per_atom": 0.78, "mean_states_per_eV_per_atom_in_ranges_from_the_fermi_level": {"−1.5 to 0 eV": 1.04, "−0.3 to 0 eV": 0.89, "0 to 0.3 eV": 0.8, "0 to 1.5 eV": 1.48}, "shares_at_the_fermi_level_percent": {"U 5f": 59, "U 6d": 16, "Ga 4p": 12, "Rh 4d": 9, "Ga 4s": 1, "the rest": 4}, "states_at_the_fermi_level_per_eV_per_atom_of_its_element": {"U 6d": 0.36, "U 5f": 1.38, "Rh 4d": 0.2, "Ga 4s": 0.019, "Ga 4p": 0.28}}, "structure": {"cell": {"a": 6.96, "c": 4.026}, "sites": [["U", "3f", 0.4205, 0, 0], ["Rh", "1a", 0, 0, 0], ["Rh", "2d", "1/3", "2/3", 0.5], ["Ga", "3g", 0.7624, 0, 0.5]], "relaxed_in": "r²SCAN", "starting_structure": "a calculated one from the Materials Project"}, "ground_state": {"method": "r²SCAN", "program": "our DFT code", "energy_above_hull_meV_per_atom": 0, "magnetic_order": "antiferromagnetic"}, "notes_on_the_results": {"notes": ["Within 1.5 eV of the Fermi level the density of states, per eV and atom and averaged over about 0.1 eV, is highest (2.69) at the upper end of that range. Within 1.5 eV of the Fermi level it is lowest (0.46) at −1.25 eV.", "The remaining notes are on the crystal's structure and ground state.", "The ground state's moments on uranium are the spins alone, without the orbital moments that spin–orbit coupling brings. The real moments on uranium, and their order, may be quite different, and in many such metals they vanish.", "In its magnetic order, a distortion shifts atoms by up to 0.04 Å, which is averaged out in the structure that is given."]}, "run_times": {"this_property": ["Our DFT code, r²SCAN single point with density of states (18 atoms, 7×7×7 k-mesh, 13×13×13 k-mesh for the density of states, spin-polarised): 7.1 min on 16 vCPUs (AMD EPYC)."]}}